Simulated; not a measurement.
{"formula": "Cs3Al2F9", "space_group": "P6_3/mmc", "property": "band gap", "method": {"name": "HSE06, without phonons or spin–orbit coupling, but for the values that name the coupling", "program": "dft"}, "structure": {"cell": {"a": 6.252, "c": 14.503}, "sites": [["Cs", "2c", "1/3", "2/3", 0.25], ["Cs", "4f", "1/3", "2/3", 0.5645], ["Al", "4e", 0, 0, 0.1562], ["F", "6h", 0.874, 0.748, 0.25], ["F", "12k", 0.1415, 0.283, 0.0992]], "relaxed_in": "r²SCAN", "starting_structure": "a measured one from the Crystallography Open Database"}, "values": {"band_gap_eV": 9.22, "gap_type": "indirect", "valence_top_at": "H", "conduction_bottom_at": "Γ", "least_direct_gap_eV": 9.36, "least_direct_gap_at": "Γ", "band_gap_with_spin_orbit_eV": 9.2}, "ground_state": {"method": "r²SCAN", "program": "dft", "energy_above_hull_meV_per_atom": 0, "band_gap_eV": 8.02, "magnetic_order": "none"}, "notes_on_the_results": {"notes": ["The gap with spin–orbit coupling is HSE06's, less the 0.02 eV that the coupling takes from the gap in r²SCAN on this structure."], "on_the_method": {"known_error": "In our tests on 19 halides to which it gave over 6 eV, HSE06 was 2 eV narrower than the measured gap on average."}}, "run_times": {"this_property": ["HSE06 single point with band energies (28 atoms, 18 k-points, bands at 2 k-points): 35 s on 16 vCPUs (AMD EPYC).", "r²SCAN+SOC single point with band energies (28 atoms, 32 k-points, with a search for the band edges over many further k-points): 21 s on 16 vCPUs (AMD EPYC).", "Together these used 15 vCPU-minutes.", "Of these, the runs added for a study of the band edges with spin–orbit coupling (methods run: r²SCAN+SOC) used 5.6 vCPU-minutes.", "A calculation may also rest on runs that weren't added for it."]}}